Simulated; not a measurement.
{"material": "amorphous SiO₂/largely crystalline HfO₂ with an oxide layer of 75% Na and 25% Ta", "family": "dipole layers between amorphous silica and largely crystalline hafnia", "design": {"dopant": "Na", "codopant": "Ta", "share": 25}, "added_cations_1e14_per_cm2": {"Na": 5.44, "Ta": 1.81}, "method": "Learned potentials made this structure. NEP89 quenched the two films, and PET-MAD relaxed them, and then, with every mass set to 25 u, melted the middle of the stack at 5000 K, held it at 3200 K for 4.5 ps, cooled it to 1400 K in 9 ps and then to 100 K, and relaxed it. r²SCAN at 500 eV (PAW, Γ point, dipole correction) then relaxed it for up to 12 steps, towards 0.12 eV/Å. Atoms tagged 0 stayed where the potentials put them, and those tagged 2 moved as one body. The undoped stacks' and crystalline oxides' values were calculated beforehand in the DFT code, with the same PAW files. A threshold shift is the vacuum step of a blank, which is the same stack with a layer of HfO₂, less this stack's.", "check_against_measurements": "This method missed its check: for six elements, differences between mean shifts were 0.32 V off, where 0.25 was allowed and predicting no change gives 0.44. That supports a large change's direction, and not its size. The other quantities are unchecked. No measured shift was compared for Na.", "limits": "There is no silicon channel, gate metal or fixed charge, and the layer was put at the interface by hand. The potentials have no explicit long-range electrostatics. PET-MAD's energies favour large dipoles more than r²SCAN's do, so it probably exaggerates differences between layers. The slab's free faces can set its gap. The melt's height is fixed by an assumed volume for each oxide, which the added thickness mostly repeats.", "note": "This is one small glass. Its step scatters from glass to glass by 0.6 to 1.2 V, depending on the layer, so only the mean of many is a prediction. A state's shares are as the DFT code divides it among the atoms, and another division would give other shares.", "zero_of_the_shifts": "The blank only adds HfO₂ to HfO₂, which should shift nothing, yet its vacuum step lies 0.26 ± 0.05 V from that of the stack with no layer, for an unknown cause. So the zero of these shifts is unsure by about that much, and those from the blank were mostly more negative than the measured ones.", "threshold_shift_of_all_cells_V": {"mean": -1.334, "standard_error": 0.088, "cells": 127, "mean_from_the_stack_with_no_layer": -1.066}, "r2SCAN": {"vacuum_step_hafnia_less_silica_eV": -0.895, "slab_gap_eV": 3.67, "highest_filled_state_shares": {"Si": 0.06, "O": 0.93, "Hf": 0.0, "Na": 0.02, "Ta": 0.0}, "lowest_empty_state_shares": {"Si": 0.04, "O": 0.37, "Hf": 0.02, "Na": 0.0, "Ta": 0.57}, "threshold_shift_V": -0.632, "largest_force_left_eV_per_angstrom": 0.358, "dopants": {"Na": {"effective_coordination_number": 4.33, "oxygen_bond_angstrom": 2.374, "share_of_its_oxygens_on_Si": 0.64, "share_of_its_oxygens_on_Hf": 0.46}, "Ta": {"effective_coordination_number": 4.91, "oxygen_bond_angstrom": 1.912, "share_of_its_oxygens_on_Si": 0.5, "share_of_its_oxygens_on_Hf": 0.5}}, "Si_O_Si_bridges": 41, "oxygens_on_one_Si": 14, "O_O_bonds": 0}, "structure_from_the_learned_potentials": {"cell_angstrom": [10.5, 10.5, 29.0], "elements": "Si Si O O Si O Si O Si Si O O O O O O Si O O Si O O Si O O O O O Si O O O O Si O O Si Si O O Si O Si Si O O Si Si O O O O O O Si O O O O O O O Si O O Si O Si Si O O Si O O O Hf Hf O Hf Hf O Hf Hf O O O O O O Hf O O O O O O O O O Hf Hf O O O Hf Hf O O O Hf O O O O Hf O Hf O O Hf Hf O Hf Hf Hf Hf O O O O O Hf O Hf O O O O O Hf O O O Hf O O Na Na O O Na Na Na O O Ta O Na Ta O", "tags": "1010111100011110001000011011000000011001111000111010100111000110000100011122122211121221221112212221211211121222212111221211212111222211212111221111111111111111", "positions_angstrom": [[2.385, 4.867, 14.652], [3.743, 7.962, 6.465], [10.059, 6.168, 16.17], [6.683, 7.696, 8.36], [1.418, 9.792, 14.03], [1.352, 7.97, 9.744], [7.606, 9.96, 13.385], [2.688, 5.591, 9.472], [7.82, 4.75, 7.518], [2.595, 2.684, 7.794], [5.491, 1.182, 6.631], [5.959, 3.534, 15.083], [5.722, 9.472, 10.627], [5.478, 9.391, 15.981], [6.954, 8.574, 12.753], [7.615, 5.301, 9.036], [2.109, 6.927, 8.774], [10.08, 1.79, 8.63], [6.542, 6.86, 10.759], [6.416, 6.373, 9.244], [4.412, 10.348, 8.593], [3.906, 3.559, 8.113], [4.159, 0.345, 7.057], [8.72, 0.15, 12.382], [6.166, 0.321, 13.602], [9.396, 4.462, 7.354], [5.828, 5.357, 13.304], [4.254, 1.12, 10.929], [6.806, 7.455, 6.748], [1.114, 6.364, 7.642], [6.284, 1.548, 9.127], [2.072, 2.208, 9.23], [2.573, 7.153, 5.612], [4.028, 4.717, 9.234], [5.128, 5.672, 8.581], [0.264, 3.96, 10.218], [10.177, 8.196, 9.876], [6.64, 1.864, 7.562], [7.368, 5.939, 6.492], [0.892, 4.265, 14.52], [4.698, 3.206, 16.008], [8.297, 9.841, 14.813], [10.18, 0.129, 11.643], [9.496, 8.738, 6.82], [3.752, 9.564, 6.164], [1.523, 3.654, 7.121], [6.665, 4.982, 14.712], [0.473, 2.487, 9.8], [4.483, 4.656, 10.916], [0.493, 5.216, 5.425], [4.564, 7.278, 12.101], [6.892, 3.44, 7.285], [3.297, 3.875, 15.587], [9.544, 8.254, 8.381], [1.056, 6.641, 6.05], [9.619, 7.186, 10.926], [10.072, 9.767, 10.298], [0.317, 1.541, 11.159], [3.296, 7.754, 8.029], [2.926, 1.389, 6.903], [8.011, 1.134, 7.164], [0.937, 9.98, 12.468], [4.534, 5.609, 12.342], [10.473, 7.84, 5.867], [5.292, 7.533, 6.132], [9.605, 1.288, 7.136], [10.063, 10.273, 6.755], [5.231, 0.446, 9.906], [0.107, 3.94, 6.417], [7.954, 8.522, 6.278], [10.096, 2.412, 6.028], [5.922, 8.148, 11.558], [3.166, 2.574, 19.496], [0.3, 0.789, 17.787], [1.873, 4.057, 21.758], [8.593, 0.556, 23.14], [7.057, 2.285, 18.195], [4.591, 7.562, 21.565], [3.346, 0.558, 23.15], [6.007, 2.308, 22.04], [5.45, 7.548, 17.923], [9.547, 0.344, 16.102], [9.709, 4.164, 15.745], [9.844, 4.061, 21.554], [0.527, 2.509, 19.943], [9.842, 0.559, 21.558], [4.642, 2.312, 23.516], [5.795, 9.353, 19.822], [4.592, 0.562, 21.562], [0.76, 5.808, 22.04], [1.034, 7.357, 18.162], [9.156, 2.266, 15.836], [0.255, 3.812, 17.628], [9.841, 7.56, 21.555], [1.872, 7.56, 21.76], [8.234, 4.744, 14.458], [9.89, 2.311, 23.514], [7.45, 9.309, 23.564], [7.45, 5.804, 23.569], [1.523, 9.561, 18.132], [6.007, 9.308, 22.042], [2.366, 6.26, 15.439], [5.877, 5.703, 19.735], [2.199, 2.309, 23.575], [4.237, 7.506, 19.512], [1.474, 2.315, 18.295], [3.323, 5.772, 19.238], [2.2, 9.309, 23.574], [0.343, 9.202, 19.848], [3.344, 7.559, 23.152], [7.122, 0.558, 21.748], [4.592, 4.066, 21.564], [1.872, 0.559, 21.762], [3.103, 9.959, 14.036], [0.759, 2.308, 22.044], [5.756, 2.404, 19.869], [7.067, 6.106, 18.028], [8.538, 5.825, 19.417], [9.891, 9.305, 23.514], [8.596, 7.555, 23.141], [9.603, 4.091, 19.398], [7.449, 2.306, 23.563], [4.221, 0.657, 19.429], [9.957, 7.359, 19.417], [0.758, 9.308, 22.043], [6.558, 9.374, 17.918], [7.122, 4.059, 21.75], [8.05, 7.956, 18.238], [5.098, 3.522, 17.555], [3.195, 9.218, 19.449], [7.119, 7.556, 21.756], [3.344, 4.058, 23.151], [9.891, 5.806, 23.511], [8.595, 4.056, 23.139], [0.44, 5.696, 20.0], [4.419, 1.616, 15.692], [4.642, 5.809, 23.526], [7.977, 0.392, 17.631], [2.199, 5.809, 23.571], [4.402, 4.14, 19.493], [0.723, 0.414, 14.913], [8.388, 2.486, 19.548], [4.644, 9.311, 23.52], [6.005, 5.806, 22.047], [2.504, 8.655, 16.624], [6.399, 5.98, 15.967], [2.423, 10.218, 10.249], [0.138, 6.818, 12.828], [5.564, 0.71, 17.995], [0.936, 8.28, 14.357], [9.362, 0.484, 19.517], [4.329, 7.314, 15.974], [9.032, 5.093, 10.764], [3.179, 5.086, 13.173], [2.774, 0.711, 17.986], [0.936, 7.466, 16.199], [10.368, 9.03, 16.76], [2.948, 2.769, 11.558], [4.742, 0.04, 14.795], [7.896, 4.163, 17.587]]}, "structure_after_r2SCAN": {"cell_angstrom": [10.5, 10.5, 29.0], "elements": "Si Si O O Si O Si O Si Si O O O O O O Si O O Si O O Si O O O O O Si O O O O Si O O Si Si O O Si O Si Si O O Si Si O O O O O O Si O O O O O O O Si O O Si O Si Si O O Si O O O Hf Hf O Hf Hf O Hf Hf O O O O O O Hf O O O O O O O O O Hf Hf O O O Hf Hf O O O Hf O O O O Hf O Hf O O Hf Hf O Hf Hf Hf Hf O O O O O Hf O Hf O O O O O Hf O O O Hf O O Na Na O O Na Na Na O O Ta O Na Ta O", "tags": "1010111100011110001000011011000000011001111000111010100111000110000100011122122211121221221112212221211211121222212111221211212111222211212111221111111111111111", "positions_angstrom": [[2.542, 4.817, 14.481], [3.743, 7.962, 6.465], [10.212, 6.279, 15.672], [6.683, 7.696, 8.36], [1.579, 9.86, 13.641], [1.337, 7.96, 9.733], [7.684, 10.011, 13.188], [2.711, 5.615, 9.491], [7.82, 4.75, 7.518], [2.595, 2.684, 7.794], [5.491, 1.182, 6.631], [6.137, 3.586, 14.634], [5.753, 9.493, 10.601], [5.649, 9.438, 15.553], [7.013, 8.571, 12.684], [7.615, 5.301, 9.036], [2.109, 6.927, 8.774], [10.08, 1.79, 8.63], [6.596, 6.879, 10.737], [6.416, 6.373, 9.244], [4.412, 10.348, 8.593], [3.906, 3.559, 8.113], [4.159, 0.345, 7.057], [8.795, 0.145, 12.17], [6.311, 0.432, 13.304], [9.396, 4.462, 7.354], [6.026, 5.457, 12.992], [4.255, 1.121, 10.929], [6.806, 7.455, 6.748], [1.114, 6.364, 7.642], [6.284, 1.548, 9.127], [2.072, 2.208, 9.23], [2.573, 7.153, 5.612], [4.028, 4.717, 9.234], [5.128, 5.672, 8.581], [0.303, 4.101, 9.997], [10.194, 8.312, 9.87], [6.64, 1.864, 7.562], [7.368, 5.939, 6.492], [1.102, 4.119, 14.355], [4.949, 3.248, 15.651], [8.449, 9.82, 14.58], [10.247, 0.249, 11.43], [9.496, 8.738, 6.82], [3.752, 9.564, 6.164], [1.523, 3.654, 7.121], [6.883, 5.026, 14.331], [0.472, 2.594, 9.728], [4.56, 4.611, 10.83], [0.493, 5.216, 5.425], [4.569, 7.289, 11.996], [6.892, 3.44, 7.285], [3.488, 3.946, 15.533], [9.544, 8.254, 8.381], [1.056, 6.641, 6.05], [9.551, 7.489, 11.032], [10.195, 9.939, 10.052], [0.218, 1.762, 11.133], [3.296, 7.754, 8.029], [2.926, 1.389, 6.903], [8.011, 1.134, 7.164], [1.087, 10.103, 12.106], [4.63, 5.606, 12.189], [10.473, 7.84, 5.867], [5.292, 7.533, 6.132], [9.605, 1.288, 7.136], [10.063, 10.273, 6.755], [5.234, 0.463, 9.9], [0.107, 3.94, 6.417], [7.954, 8.522, 6.278], [10.096, 2.412, 6.028], [5.944, 8.158, 11.5], [3.565, 2.689, 18.992], [0.691, 0.935, 17.278], [2.264, 4.158, 21.267], [8.984, 0.657, 22.648], [7.549, 2.348, 17.558], [4.983, 7.663, 21.073], [3.737, 0.659, 22.658], [6.398, 2.408, 21.548], [5.776, 7.628, 17.458], [9.8, 0.39, 15.784], [9.82, 4.217, 15.46], [10.235, 4.161, 21.062], [0.942, 2.622, 19.445], [10.234, 0.66, 21.066], [5.033, 2.412, 23.024], [6.156, 9.489, 19.327], [4.983, 0.663, 21.07], [1.151, 5.909, 21.548], [1.409, 7.44, 17.676], [9.045, 2.321, 15.772], [0.581, 3.922, 17.173], [10.232, 7.66, 21.063], [2.264, 7.661, 21.268], [8.45, 4.808, 14.013], [10.282, 2.412, 23.022], [7.842, 9.41, 23.072], [7.841, 5.905, 23.077], [1.91, 9.678, 17.644], [6.398, 9.409, 21.55], [2.536, 6.29, 15.112], [6.255, 5.827, 19.295], [2.591, 2.409, 23.084], [4.58, 7.56, 19.044], [1.876, 2.457, 17.788], [3.725, 5.818, 18.714], [2.592, 9.41, 23.083], [0.732, 9.307, 19.364], [3.736, 7.659, 22.66], [7.513, 0.659, 21.257], [4.983, 4.166, 21.073], [2.263, 0.659, 21.27], [3.243, 10.007, 13.573], [1.15, 2.409, 21.552], [6.166, 2.454, 19.369], [7.422, 6.237, 17.594], [8.914, 5.936, 18.967], [10.282, 9.405, 23.023], [8.987, 7.656, 22.649], [10.009, 4.223, 18.957], [7.84, 2.407, 23.071], [4.657, 0.789, 18.931], [10.317, 7.489, 18.933], [1.15, 9.408, 21.551], [6.865, 9.45, 17.434], [7.514, 4.159, 21.258], [8.375, 8.044, 17.761], [5.565, 3.561, 17.118], [3.582, 9.288, 18.907], [7.51, 7.657, 21.264], [3.736, 4.159, 22.659], [10.282, 5.906, 23.02], [8.986, 4.156, 22.647], [0.826, 5.829, 19.507], [4.561, 1.703, 15.268], [5.033, 5.91, 23.034], [8.365, 0.354, 17.333], [2.59, 5.91, 23.079], [4.839, 4.204, 19.018], [0.875, 0.52, 14.496], [8.784, 2.625, 18.972], [5.035, 9.412, 23.029], [6.396, 5.907, 21.556], [2.728, 8.825, 16.026], [6.663, 6.045, 15.564], [2.468, 10.153, 10.145], [-1.102, 7.376, 13.288], [5.947, 0.828, 17.435], [0.998, 8.378, 13.966], [9.777, 0.619, 19.053], [4.567, 7.341, 15.547], [9.221, 5.304, 10.77], [3.384, 4.95, 13.052], [3.155, 0.82, 17.531], [1.148, 7.535, 15.763], [10.606, 9.115, 16.439], [2.917, 2.743, 11.583], [4.838, 0.09, 14.43], [8.305, 4.387, 17.055]]}, "run_times": ["melt and quench of 2 cells with the learned potential PET-MAD, 64 runs (160 atoms): 1,994 to 6,026 s each on 4 vCPUs (AMD EPYC, Intel Xeon).", "r²SCAN relaxation, 127 runs (160 atoms): 106 to 1,113 s each on 16 vCPUs (AMD EPYC, Intel Xeon).", "HSE06 single point, 4 runs (160 atoms): 590 to 739 s each on 16 vCPUs (AMD EPYC, Intel Xeon)."]}